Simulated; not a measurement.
{"formula": "CaMg2Bi2", "space_group": "P-3m1", "property": "relaxed structure and ground state", "method": {"name": "r²SCAN+D4", "program": "dft", "in_general": "The crystal is relaxed with density functional theory in a plane-wave PAW code, using r²SCAN+D4, with spin. That is r²SCAN, a meta-GGA functional, with the D4 correction for dispersion forces. DFT starts from a learned potential's guess (PET-MAD or PET-OMat) where that lies near the starting structure, and from the starting structure too where the guess goes far. A few collinear magnetic orders are tried wherever a moment survives, and the relaxation keeps the starting symmetry unless such an order lowers it. All this is at 0 K, for perfectly ordered crystals, without zero-point energy, spin–orbit coupling or a Hubbard U. D4 adds an attraction between pairs of atoms, whose strength goes by their elements, their numbers of neighbours and their estimated charges, and a term for triples. For many elements the pairs' strength can change abruptly with the number of neighbours, which put steps of up to 40 meV per atom in the energies of their measured crystals as we scaled the cells. Such steps turned up with Be, Na, Mg, K, Ca, Cr, Mn, Fe, Co, Ni, Rb, Sr, Tc, Ru, Pd, In, Sn, Cs, Ba, Eu, Re, Os, Tl and Pb, though seldom with some of them. Smaller ones, of up to about 7 meV per atom, also turned up with some of the other elements, most often Mo and W.", "caveats": ["Spin–orbit coupling, which is left out, may narrow or close this gap. In our tests on 266 insulators with bismuth, pooled over methods from PBE and r²SCAN to hybrids and G₀W₀, it took 0.45 eV off the gap in the median, and up to 1.7."]}, "notes": ["The dispersion term of r²SCAN+D4 can change abruptly with an atom's number of neighbours. As we scaled measured crystals' cells, this put steps of up to 29 meV per atom in the energies of some with Mg, and of up to 25 meV per atom in the energies of some with Ca. We didn't check this crystal or its elements' references for such a step. One could make its cell and energy wrong."], "structure": {"cell": {"a": 4.737, "c": 7.657}, "sites": [["Ca", "1a", 0, 0, 0], ["Mg", "2d", "1/3", "2/3", 0.3713], ["Bi", "2d", "1/3", "2/3", 0.7584]], "relaxed_in": "r²SCAN+D4", "starting_structure": "a measured one from the Crystallography Open Database", "before_relaxation": {"space_group": "P-3m1", "cell": {"a": 4.724, "c": 7.651}, "sites": [["Ca", "1a", 0, 0, 0], ["Mg", "2d", "1/3", "2/3", 0.3699], ["Bi", "2d", "1/3", "2/3", 0.7587]]}}, "values": {"volume_Å3_per_atom": 29.76, "density_g_per_cm3": 5.65, "formation_energy_eV_per_atom": -0.716, "band_gap_eV": 1.07, "least_direct_gap_eV": 1.18, "magnetic_order": "none"}, "measured": ["Measured at 173 K: a = 4.724 Å and c = 7.651 Å (May et al., Inorganic Chemistry, 2011; COD 4326718). The relaxed volume is 0.6% larger. In the measured cell, the relaxed fractional coordinates put every atom within 0.02 Å of its measured place."], "notes_on_the_results": {"notes": ["Relaxed CaMg₂Bi₂: space group P-3m1, 5 atoms in the primitive cell, 29.76 Å³ per atom, 5.65 g/cm³", "Neighbours: Ca has 6 Bi at 3.30 Å [octahedron]. Mg has 4 Bi (3 at 2.91 and 1 at 2.96 Å) and 3 Mg at 3.37 Å. Bi has 4 Mg (3 at 2.91 and 1 at 2.96 Å) and 3 Ca at 3.30 Å. The shortest Ca–Mg distance is 3.94 Å.", "Formation energy: −0.716 eV per atom, from fcc Ca (space group Fm-3m), hcp Mg (space group P6_3/mmc) and rhombohedral Bi (space group R-3m).", "Magnetism: no moments survive from a start with parallel spins.", "Band gap (r²SCAN+D4): 1.07 eV, indirect, from Γ to M. The least direct gap is 1.18 eV, at Γ. Spin–orbit coupling, which is left out, may narrow or close this gap. In our tests on 266 insulators with bismuth, pooled over methods from PBE and r²SCAN to hybrids and G₀W₀, it took 0.45 eV off the gap in the median, and up to 1.7."]}, "run_times": {"this_calculation": ["r²SCAN+D4 single point, 2 runs (5 atoms): 6 s (75 k-points, spin-polarised) and 6 s (288 k-points) on 4 vCPUs (Intel Xeon).", "r²SCAN+D4 relaxation (5 atoms, 75 k-points, 5 steps): 6 s on 4 vCPUs (Intel Xeon).", "r²SCAN+D4 single point with band energies, 2 runs (5 atoms, 75 k-points): 7 s (bands at 25 k-points) and 11 s (bands at 68 k-points) on 4 vCPUs (Intel Xeon).", "Together these used 2.4 vCPU-minutes."]}}